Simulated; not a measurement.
{"material": "amorphous SiO₂/largely crystalline HfO₂ with an oxide layer of 50% In and 50% Sn", "family": "dipole layers between amorphous silica and largely crystalline hafnia", "design": {"dopant": "Sn", "codopant": "In", "share": 50}, "added_cations_1e14_per_cm2": {"In": 3.63, "Sn": 3.63}, "method": "Learned potentials made this structure. NEP89 quenched the two films, and PET-MAD relaxed them, and then, with every mass set to 25 u, melted the middle of the stack at 5000 K, held it at 3200 K for 4.5 ps, cooled it to 1400 K in 9 ps and then to 100 K, and relaxed it. r²SCAN at 500 eV (PAW, Γ point, dipole correction) then relaxed it for up to 12 steps, towards 0.12 eV/Å. Atoms tagged 0 stayed where the potentials put them, and those tagged 2 moved as one body. The undoped stacks' and crystalline oxides' values were calculated beforehand in the DFT code, with the same PAW files. A threshold shift is the vacuum step of a blank, which is the same stack with a layer of HfO₂, less this stack's.", "check_against_measurements": "This method missed its check: for six elements, differences between mean shifts were 0.32 V off, where 0.25 was allowed and predicting no change gives 0.44. That supports a large change's direction, and not its size. The other quantities are unchecked. No measured shift was compared for In. No measured shift was compared for Sn.", "limits": "There is no silicon channel, gate metal or fixed charge, and the layer was put at the interface by hand. The potentials have no explicit long-range electrostatics. PET-MAD's energies favour large dipoles more than r²SCAN's do, so it probably exaggerates differences between layers. The slab's free faces can set its gap. The melt's height is fixed by an assumed volume for each oxide, which the added thickness mostly repeats.", "note": "This is one small glass. Its step scatters from glass to glass by 0.6 to 1.2 V, depending on the layer, so only the mean of many is a prediction. A state's shares are as the DFT code divides it among the atoms, and another division would give other shares.", "zero_of_the_shifts": "The blank only adds HfO₂ to HfO₂, which should shift nothing, yet its vacuum step lies 0.26 ± 0.05 V from that of the stack with no layer, for an unknown cause. So the zero of these shifts is unsure by about that much, and those from the blank were mostly more negative than the measured ones. This layer's mean shift is negative from the blank and positive from the stack with no layer, so the calculation doesn't show which way it moves a threshold.", "threshold_shift_of_all_cells_V": {"mean": -0.106, "standard_error": 0.069, "cells": 125, "mean_from_the_stack_with_no_layer": 0.149}, "r2SCAN": {"vacuum_step_hafnia_less_silica_eV": -1.641, "slab_gap_eV": 3.157, "highest_filled_state_shares": {"Si": 0.0, "O": 0.95, "Hf": 0.03, "In": 0.0, "Sn": 0.01}, "lowest_empty_state_shares": {"Si": 0.04, "O": 0.58, "Hf": 0.04, "In": 0.17, "Sn": 0.17}, "threshold_shift_V": 0.162, "largest_force_left_eV_per_angstrom": 0.044, "dopants": {"In": {"effective_coordination_number": 4.54, "oxygen_bond_angstrom": 2.133, "share_of_its_oxygens_on_Si": 0.2, "share_of_its_oxygens_on_Hf": 0.73}, "Sn": {"effective_coordination_number": 5.23, "oxygen_bond_angstrom": 2.032, "share_of_its_oxygens_on_Si": 0.38, "share_of_its_oxygens_on_Hf": 0.67}}, "Si_O_Si_bridges": 42, "oxygens_on_one_Si": 12, "O_O_bonds": 0}, "structure_from_the_learned_potentials": {"cell_angstrom": [10.5, 10.5, 29.0], "elements": "Si O Si O O O O O O Si O O Si O O O Si O O O Si O O O Si O O O O O Si O Si Si Si Si Si Si O O O O O Si Si O O O Si O O Si O Si Si O O Si O Si O O O O Si O O O O O Si O O Hf O O O O O O O O Hf Hf O Hf O O Hf O O O O O O O O O Hf Hf Hf Hf Hf Hf Hf O Hf O O O O O Hf Hf Hf Hf O O O Hf O O O Hf O O O Hf O O O O O Hf Hf O O O O Hf O Hf O O O In O O In Sn O O O O In O Sn In O Sn O Sn O O O O", "tags": "0010100110000100011111110000010100001110001101101101011001100100011011102112212211121121212121122212121112211112112122112222112222121221121212211111111111111111111111", "positions_angstrom": [[4.132, 8.754, 5.833], [2.688, 8.373, 5.131], [1.013, 10.012, 11.417], [7.721, 10.191, 6.194], [7.278, 6.204, 12.136], [3.812, 10.216, 6.441], [1.936, 1.716, 5.952], [3.201, 1.722, 10.807], [5.966, 8.066, 10.768], [5.612, 3.394, 6.545], [0.353, 2.418, 8.041], [10.269, 0.332, 6.548], [8.254, 7.881, 8.369], [9.204, 2.871, 10.195], [8.756, 3.938, 7.804], [3.432, 5.638, 8.251], [9.342, 2.672, 8.635], [2.066, 10.045, 10.162], [2.216, 7.11, 12.74], [6.195, 3.166, 10.925], [4.512, 8.758, 10.544], [3.939, 4.074, 10.053], [6.264, 4.942, 16.707], [1.493, 6.491, 10.069], [0.407, 1.832, 6.503], [3.043, 1.366, 8.221], [9.001, 9.326, 8.351], [4.945, 4.82, 6.122], [0.233, 7.231, 5.453], [0.415, 8.47, 11.481], [9.237, 6.753, 5.891], [3.632, 7.779, 9.645], [8.638, 3.799, 6.177], [2.546, 6.866, 8.876], [3.883, 5.871, 6.696], [1.753, 7.31, 5.979], [1.085, 6.929, 11.612], [7.224, 0.872, 13.061], [4.575, 10.185, 9.731], [9.83, 2.774, 5.676], [2.514, 5.866, 5.801], [5.71, 3.415, 8.149], [9.935, 2.902, 12.575], [0.586, 4.132, 12.569], [7.04, 8.724, 5.975], [6.23, 4.705, 14.015], [1.485, 10.415, 12.954], [8.46, 1.379, 8.157], [5.526, 4.019, 9.692], [0.052, 0.742, 10.981], [4.424, 7.41, 6.721], [6.852, 6.705, 10.658], [5.634, 8.903, 5.171], [6.978, 6.186, 13.756], [9.491, 1.859, 11.415], [9.16, 6.843, 7.514], [8.917, 5.226, 5.464], [3.22, 0.596, 9.663], [8.136, 7.24, 9.829], [3.354, 1.25, 6.652], [6.888, 8.104, 7.497], [0.145, 5.672, 12.204], [7.098, 3.296, 5.88], [4.581, 2.198, 6.141], [8.854, 0.055, 7.307], [1.164, 3.806, 14.051], [8.254, 0.926, 11.854], [1.863, 7.658, 7.598], [6.138, 5.535, 9.789], [5.997, 7.464, 14.066], [3.076, 3.288, 11.158], [8.114, 7.74, 5.228], [9.167, 1.58, 23.814], [6.846, 1.415, 18.473], [7.972, 5.315, 20.236], [6.358, 1.577, 23.865], [9.168, 5.082, 23.812], [8.12, 8.552, 20.013], [1.428, 3.328, 22.053], [3.923, 8.578, 23.816], [3.397, 0.208, 17.966], [9.9, 0.543, 15.013], [4.05, 6.696, 19.71], [10.462, 10.326, 23.441], [8.211, 6.732, 17.985], [4.018, 3.31, 19.752], [3.918, 1.584, 23.81], [0.175, 6.691, 17.778], [7.795, 1.579, 22.342], [5.211, 4.909, 19.596], [3.959, 6.827, 21.856], [5.722, 7.245, 18.684], [9.174, 8.58, 23.815], [7.768, 1.992, 16.48], [10.479, 5.019, 19.888], [3.915, 5.082, 23.816], [6.357, 5.078, 23.866], [3.953, 3.335, 21.856], [6.374, 3.234, 15.782], [5.212, 6.828, 23.441], [4.164, 0.878, 16.167], [2.547, 5.08, 22.34], [9.416, 3.236, 19.68], [9.466, 6.778, 19.708], [7.082, 8.672, 18.179], [6.678, 3.329, 22.052], [10.465, 6.829, 23.437], [2.79, 6.714, 18.149], [5.988, 9.982, 19.258], [8.105, 1.463, 20.213], [7.691, 3.373, 18.601], [9.204, 3.327, 21.858], [9.53, 7.13, 16.051], [1.561, 1.618, 18.269], [7.795, 5.079, 22.341], [4.184, 10.493, 19.792], [9.207, 10.327, 21.857], [1.108, 5.079, 23.863], [0.21, 3.196, 17.978], [9.655, 10.272, 19.752], [1.108, 1.578, 23.869], [6.364, 8.58, 23.867], [6.681, 10.328, 22.049], [5.207, 3.329, 23.439], [5.323, 1.794, 19.866], [2.802, 3.347, 18.188], [6.683, 6.83, 22.055], [5.215, 10.327, 23.44], [1.431, 10.329, 22.053], [3.958, 10.325, 21.858], [0.166, 8.423, 19.958], [9.208, 6.83, 21.855], [0.703, 10.229, 18.196], [2.55, 8.58, 22.341], [2.544, 1.579, 22.342], [2.737, 1.555, 20.152], [2.797, 5.077, 20.251], [1.434, 6.83, 22.047], [0.622, 7.984, 15.342], [10.458, 3.327, 23.442], [8.373, 8.659, 16.396], [7.8, 8.579, 22.342], [1.115, 8.577, 23.864], [3.175, 8.624, 20.056], [1.536, 3.724, 11.296], [2.043, 8.698, 14.022], [8.336, 6.255, 14.672], [4.869, 2.268, 14.784], [1.572, 8.382, 18.354], [5.361, 9.261, 13.535], [7.335, 10.093, 14.092], [5.692, 0.622, 12.578], [5.293, 2.275, 17.289], [3.704, 3.545, 12.622], [0.859, 1.829, 14.547], [4.032, 8.982, 12.088], [5.561, 3.106, 12.846], [1.452, 4.98, 18.357], [7.246, 2.344, 13.774], [8.243, 0.118, 15.932], [2.202, 1.456, 16.115], [6.844, 5.286, 18.529], [8.429, 10.49, 18.136], [3.894, 9.698, 14.857], [6.268, 10.272, 16.764], [0.122, 1.559, 19.852]]}, "structure_after_r2SCAN": {"cell_angstrom": [10.5, 10.5, 29.0], "elements": "Si O Si O O O O O O Si O O Si O O O Si O O O Si O O O Si O O O O O Si O Si Si Si Si Si Si O O O O O Si Si O O O Si O O Si O Si Si O O Si O Si O O O O Si O O O O O Si O O Hf O O O O O O O O Hf Hf O Hf O O Hf O O O O O O O O O Hf Hf Hf Hf Hf Hf Hf O Hf O O O O O Hf Hf Hf Hf O O O Hf O O O Hf O O O Hf O O O O O Hf Hf O O O O Hf O Hf O O O In O O In Sn O O O O In O Sn In O Sn O Sn O O O O", "tags": "0010100110000100011111110000010100001110001101101101011001100100011011102112212211121121212121122212121112211112112122112222112222121221121212211111111111111111111111", "positions_angstrom": [[4.132, 8.754, 5.833], [2.688, 8.373, 5.131], [0.949, 9.989, 11.305], [7.721, 10.191, 6.194], [7.27, 6.199, 12.044], [3.812, 10.216, 6.441], [1.936, 1.716, 5.952], [3.094, 1.689, 10.812], [5.96, 8.105, 10.765], [5.612, 3.394, 6.545], [0.353, 2.418, 8.041], [10.269, 0.332, 6.548], [8.254, 7.881, 8.369], [9.2, 2.928, 10.18], [8.756, 3.938, 7.804], [3.432, 5.638, 8.251], [9.342, 2.672, 8.635], [2.012, 10.004, 10.061], [2.048, 7.067, 12.726], [6.162, 3.201, 10.864], [4.483, 8.751, 10.542], [3.872, 4.0, 9.956], [6.423, 5.017, 16.413], [1.472, 6.485, 10.037], [0.407, 1.832, 6.503], [3.043, 1.366, 8.221], [9.001, 9.326, 8.351], [4.945, 4.82, 6.122], [0.233, 7.231, 5.453], [0.324, 8.461, 11.384], [9.237, 6.753, 5.891], [3.634, 7.765, 9.638], [8.638, 3.799, 6.177], [2.546, 6.866, 8.876], [3.883, 5.871, 6.696], [1.753, 7.31, 5.979], [0.971, 6.918, 11.544], [7.156, 0.855, 12.833], [4.533, 10.19, 9.769], [9.83, 2.774, 5.676], [2.514, 5.866, 5.801], [5.71, 3.415, 8.149], [9.92, 2.827, 12.525], [0.507, 4.134, 12.454], [7.04, 8.724, 5.975], [6.223, 4.695, 13.852], [1.485, 10.409, 12.807], [8.46, 1.379, 8.157], [5.466, 4.039, 9.646], [-0.0, 0.724, 10.871], [4.424, 7.41, 6.721], [6.804, 6.717, 10.6], [5.634, 8.903, 5.171], [6.979, 6.16, 13.645], [9.446, 1.834, 11.329], [9.16, 6.843, 7.514], [8.917, 5.226, 5.464], [3.173, 0.583, 9.65], [8.113, 7.224, 9.81], [3.354, 1.25, 6.652], [6.888, 8.104, 7.497], [0.008, 5.651, 12.07], [7.098, 3.296, 5.88], [4.581, 2.198, 6.141], [8.854, 0.055, 7.307], [1.118, 3.866, 13.926], [8.157, 0.92, 11.608], [1.863, 7.658, 7.598], [6.023, 5.578, 9.754], [6.018, 7.43, 14.011], [2.989, 3.276, 11.079], [8.114, 7.74, 5.228], [9.328, 1.613, 23.472], [6.959, 1.444, 18.216], [8.11, 5.355, 19.902], [6.519, 1.611, 23.522], [9.329, 5.116, 23.47], [8.265, 8.581, 19.691], [1.589, 3.362, 21.711], [4.084, 8.612, 23.473], [3.469, 0.237, 17.671], [9.892, 0.537, 14.652], [4.106, 6.766, 19.348], [10.623, 10.36, 23.099], [8.33, 6.783, 17.663], [4.167, 3.323, 19.394], [4.079, 1.618, 23.468], [0.227, 6.515, 17.421], [7.956, 1.613, 22.0], [5.309, 4.949, 19.253], [4.12, 6.861, 21.514], [5.836, 7.27, 18.386], [9.335, 8.614, 23.473], [7.862, 2.009, 16.212], [10.627, 5.021, 19.595], [4.076, 5.116, 23.474], [6.518, 5.111, 23.524], [4.114, 3.369, 21.514], [6.459, 3.264, 15.581], [5.373, 6.862, 23.099], [4.228, 0.916, 15.924], [2.708, 5.113, 21.998], [9.548, 3.257, 19.348], [9.635, 6.776, 19.386], [7.179, 8.701, 17.885], [6.839, 3.363, 21.71], [10.626, 6.862, 23.095], [2.857, 6.792, 17.787], [6.098, 10.009, 18.936], [8.25, 1.495, 19.877], [7.795, 3.418, 18.301], [9.365, 3.361, 21.516], [9.55, 7.108, 15.831], [1.656, 1.636, 17.979], [7.956, 5.113, 21.999], [4.283, 10.489, 19.476], [9.368, 10.361, 21.515], [1.269, 5.113, 23.521], [0.303, 3.196, 17.661], [9.8, 10.268, 19.394], [1.269, 1.611, 23.526], [6.525, 8.614, 23.525], [6.842, 10.361, 21.707], [5.368, 3.363, 23.097], [5.448, 1.796, 19.594], [2.919, 3.355, 17.842], [6.844, 6.864, 21.713], [5.376, 10.361, 23.098], [1.592, 10.363, 21.711], [4.119, 10.359, 21.516], [0.321, 8.418, 19.426], [9.369, 6.864, 21.513], [0.765, 10.298, 17.806], [2.711, 8.614, 21.999], [2.705, 1.613, 22.0], [2.87, 1.587, 19.822], [2.919, 5.108, 19.89], [1.595, 6.864, 21.705], [0.821, 8.126, 15.44], [10.619, 3.361, 23.099], [8.429, 8.668, 16.077], [7.96, 8.613, 22.0], [1.276, 8.611, 23.522], [3.344, 8.65, 19.782], [1.452, 3.727, 11.181], [2.128, 8.74, 13.88], [8.39, 6.206, 14.483], [4.888, 2.336, 14.594], [1.527, 8.38, 17.575], [5.418, 9.218, 13.44], [7.372, 10.05, 13.82], [5.608, 0.572, 12.446], [5.381, 2.343, 17.077], [3.63, 3.602, 12.521], [0.866, 1.847, 14.328], [3.984, 8.878, 12.097], [5.482, 3.117, 12.736], [1.59, 4.976, 18.024], [7.212, 2.312, 13.56], [8.285, 0.137, 15.641], [2.261, 1.46, 15.818], [6.954, 5.334, 18.242], [8.523, 10.498, 17.815], [3.947, 9.682, 14.738], [6.32, 10.317, 16.431], [0.247, 1.569, 19.551]]}, "run_times": ["melt and quench of 2 cells with the learned potential PET-MAD, 64 runs (166 atoms): 2,500 to 6,075 s each on 4 vCPUs (AMD EPYC, Intel Xeon).", "r²SCAN relaxation, 127 runs (166 atoms): 131 to 1,155 s each on 16 vCPUs (AMD EPYC, Intel Xeon).", "HSE06 single point, 4 runs (166 atoms): 437 to 1,219 s each on 16 vCPUs (AMD EPYC, Intel Xeon)."]}